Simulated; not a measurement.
{"formula": "Nb3Rh2Pt3", "space_group": "Pmmm", "property": "plasma frequency and Fermi velocity", "method": {"name": "r²SCAN", "program": "The DFT code and BoltzTraP2 26.3.1", "known_error": "In our tests on 28 metals, its plasma frequencies missed the measured ones by 13% in the median and were mostly too high, most of all in the magnets Fe and FeSn, at 1.7 and 2.6 times the measured."}, "notes": ["BoltzTraP2 interpolated the bands from 693 irreducible k-points. The sums over the Fermi surface are at 300 K, without spin–orbit coupling. The plasma frequency is Drude's, unscreened. All electrons are taken to have one mean free path λ, which isn't calculated. Correlations that make electrons heavier are left out."], "structure": {"cell": {"a": 3.912, "b": 3.961, "c": 8.035}, "sites": [["Nb", "1a", 0, 0, 0], ["Nb", "2s", 0.5, 0, 0.2514], ["Rh", "2r", 0, 0.5, 0.2519], ["Pt", "1c", 0, 0, 0.5], ["Pt", "1f", 0.5, 0.5, 0], ["Pt", "1h", 0.5, 0.5, 0.5]], "relaxed_in": "r²SCAN", "starting_structure": "a calculated one from the Alexandria database"}, "values": {"plasma_frequency_eV": 4.4, "rms_fermi_velocity_1e5_m_per_s": 4.22, "resistivity_times_mean_free_path_1e-16_ohm_m2": 12.0, "lowest_plasma_frequency_eV": 3.91, "highest_plasma_frequency_eV": 4.82, "resistivity_times_mean_free_path_along_best_axis_1e-16_ohm_m2": 9.72, "resistivity_times_mean_free_path_along_worst_axis_1e-16_ohm_m2": 16.2}, "ground_state": {"method": "r²SCAN", "program": "dft", "energy_above_hull_meV_per_atom": 60, "magnetic_order": "none"}, "notes_on_the_results": {"notes": ["The plasma frequency is 4.82 eV along a, 4.44 along b and 3.91 along c, with a root mean square of 4.40. On their own k-mesh, these sums have 0.65 states per eV and atom at the Fermi level.", "The resistivity times λ is 9.72 × 10⁻¹⁶ Ω m² along a, 11.7 along b and 16.2 along c, with a harmonic mean of 12.0."]}, "run_times": {"this_property": ["r²SCAN single point with band energies (8 atoms, 392 k-points, bands at 115 k-points): 34 s on 4 vCPUs (Intel Xeon).", "r²SCAN single point with band energies, 4 runs (8 atoms, 392 k-points): from 8 s (bands at 276 k-points) to 13 s (bands at 693 k-points) on 16 vCPUs, summing to 45 s.", "BoltzTraP2, band interpolation and Boltzmann transport, 3 runs (8 atoms): from 4 s (8 bands, 115 irreducible k-points) to 7 s (8 bands, 693 irreducible k-points) on 4 vCPUs (AMD EPYC), summing to 16 s.", "Together these used 15 vCPU-minutes."]}}